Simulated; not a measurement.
{"formula": "MgV2O6", "space_group": "C2/m", "property": "spin–orbit splittings at the band edges", "method": {"name": "r²SCAN with spin–orbit coupling", "program": "dft", "known_error": "In our tests on 11 semiconductors with no atom heavier than tellurium, r²SCAN's split-off energies were typically 5% under the measured ones (in Carrier and Wei, arXiv:cond-mat/0403409), while its gaps are usually too narrow, and its spin splittings have had only one test against measurement (Sakano et al., arXiv:1205.3005)."}, "notes": ["The bands, and so the gap, were made self-consistent with spin–orbit coupling, with no atom moved.", "The crystal has an inversion, which with time reversal keeps every level twofold, so no band's spins are split.", "Coordinates of k are in the reciprocal axes of the conventional cell.", "The remaining notes are on the crystal's structure and ground state.", "A real form can lie above another if it is made at high pressure or temperature. DFT can also misrank two forms, as r²SCAN puts rutile above anatase, and hcp Co above bcc.", "In our tests on thirteen oxides of pentavalent V, the gap in r²SCAN was from 13% narrower than the measured one to 30% wider, and more often wider."], "caution": "The crystal's structure or ground state is in some doubt; see the notes after the results.", "values": {"r²SCAN_gap_without_the_coupling_eV": 3.0, "r²SCAN_gap_with_the_coupling_eV": 3.0, "valence_top_at": "near k = (0.48, 0.35, 0.33)", "conduction_bottom_at": "near k = (0.6, 0.4, −0.58)", "valence_spin_splitting_meV": 0, "valence_spin_splitting_coefficient_α_eV_Å": 0, "conduction_spin_splitting_meV": 0, "conduction_spin_splitting_coefficient_α_eV_Å": 0}, "structure": {"cell": {"a": 9.327, "b": 3.439, "c": 6.785, "beta": 111.56}, "sites": [["Mg", "2a", 0, 0, 0], ["V", "4i", 0.1953, 0, 0.6597], ["O", "4i", 0.0418, 0, 0.7268], ["O", "4i", 0.3084, 0, 0.4363], ["O", "4i", 0.3489, 0, 0.8853]], "relaxed_in": "r²SCAN", "starting_structure": "a calculated one from the Open Quantum Materials Database"}, "ground_state": {"method": "r²SCAN", "program": "dft", "energy_above_hull_meV_per_atom": 13, "magnetic_order": "none"}, "notes_on_the_results": {"notes": ["Without the coupling, neither edge is a threefold level that lies clear of the other bands, so no split-off energy is given.", "The remaining notes are on the crystal's structure and ground state.", "The crystal's relaxation began in space group P-1 with 9 atoms in the primitive cell, and ended within 0.03 Å of the higher symmetry of space group C2/m.", "The crystal lies 13 meV per atom above another structure of this formula, one built by analogy with a form of NiV₂O₆, in space group C2/c."]}, "run_times": {"this_property": ["r²SCAN+SOC single point with band energies (9 atoms, 108 k-points, with a search for the band edges over many further k-points): 9 s on 16 vCPUs (AMD EPYC)."]}}